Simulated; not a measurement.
{"formula": "GeAt4O12", "space_group": "P-1", "property": "point defect", "of": {"defect": "interstitial O"}, "method": {"name": "r²SCAN supercell at one k-point, searched from several starting structures in PBEsol, relaxed in VASP, given its energies by single points in our DFT code, corrected for its size, and set against HSE06's band edges", "program": "VASP 6.6.1 for the supercells' structures, with our DFT code for their energies, our DFT code for the band edges and the permittivity, and pydefect 0.10.1 for the correction", "known_error": "This sort of defect wasn't checked systematically, but donors' levels deeper than 0.1 eV were 0.4 eV from measured ones on average, and anion vacancies' 0.6 eV; formation energies were 0.5 eV off for Schottky and Frenkel pairs, nearly all in halides, and a like calculation of neutral oxygen vacancies was 0.8 eV off. All those tests but the oxygen vacancies' had VASP's energies for the supercells, and not our DFT code's. The cells weren't relaxed again in our DFT code, which would usually change the energies only slightly. A capture's relaxation and emission peak are more sensitive to that."}, "notes": ["Charges from +4 to −2 were calculated, in a supercell of 68 atoms whose images lie 10.1 Å apart. There, at one mean-value k-point, away from Γ, VASP relaxed 25 defect structures with PBEsol, and then, with r²SCAN, the best at each charge that the defect held. A relaxation stops, often at its first step in the second functional, once it is predicted to gain under 4 meV more in the first or 8 meV in the second, and that gain is counted. One that runs out of steps may have up to 50 meV left. The size correction (after Kumagai and Oba) uses a static permittivity of 14 to 34 by axis.", "The remaining notes are on the crystal's structure and ground state.", "Nearly all the compounds of At from which the hull is built are copies of like elements' compounds, so a missing competing phase is likelier than usual.", "Spin–orbit coupling, left out unless a result names it, is strong in At. In our r²SCAN tests it raised four astatides' formation energies by 0.2 eV per At atom, lowered KAtF₄'s by as much, and narrowed the astatides' gaps by up to 0.9 eV.", "The gap in r²SCAN is typically 20 to 30% too narrow, by our tests.", "With spin–orbit coupling a gap in r²SCAN is usually too narrow, so it needn't be nearer the real one than the gap without."], "caution": "Some of these results are doubtful; see the notes after them.", "structure": {"cell": {"a": 5.065, "b": 6.019, "c": 8.132, "alpha": 88.39, "beta": 87.1, "gamma": 89.83}, "sites": [["Ge", "1a", 0, 0, 0], ["At", "2i", 0.0113, 0.7181, 0.3345], ["At", "2i", 0.4894, 0.7794, 0.728], ["O", "2i", 0.1593, 0.2391, 0.8773], ["O", "2i", 0.1894, 0.0426, 0.1934], ["O", "2i", 0.179, 0.5712, 0.6087], ["O", "2i", 0.2694, 0.1092, 0.5484], ["O", "2i", 0.2723, 0.8001, 0.9319], ["O", "2i", 0.3437, 0.4954, 0.2167]], "relaxed_in": "r²SCAN", "starting_structure": "a guess, made by putting other elements into another crystal's structure, with its cell estimated from like compounds, by learned potentials and a fit to DFT's volumes"}, "values": {"host_band_gap_eV": 3.3, "stable_charges": null, "transition_levels": [{"charges": "+2/+1", "above_valence_band_eV": null, "below_conduction_band_eV": null}, {"charges": "+1/0", "above_valence_band_eV": 0.92, "below_conduction_band_eV": 2.39}, {"charges": "0/-2", "above_valence_band_eV": 1.67, "below_conduction_band_eV": 1.64}], "formation_energy_with_fermi_level_at_valence_band_top_eV": {"+2": null, "+1": 0.71, "0": 1.62, "-1": 3.63, "-2": 4.96}, "formation_energy_with_fermi_level_in_mid_gap_eV": 1.62, "growth_for_these_energies": {"chemical_potentials_from_elements_at_0_K_eV": {"O": -0.46}, "in_equilibrium_with": ["the phases into which the crystal would decompose, in its place", "elemental At", "solid At₂O₅ (structure by analogy)"]}, "unpaired_electrons": {"+2": 0, "+1": 1, "0": 0, "-2": 0}, "capture_of_a_carrier": {"charge_before": -1, "captures": "electron", "zero_phonon_line_eV": 1.98, "relaxation_energy_eV": 1.38, "mean_phonon_energy_meV": 53, "huang_rhys_factor": 26.3, "classical_barrier_to_nonradiative_capture_eV": 0.06, "emission_peak_if_radiative_eV": null, "emission_width_at_300_K_eV": null}}, "ground_state": {"method": "r²SCAN", "program": "our DFT code", "energy_above_hull_meV_per_atom": 58, "magnetic_order": "none"}, "notes_on_the_results": {"notes": ["Aligned by the mean electrostatic potential, HSE06's valence-band top lies 0.57 eV below r²SCAN's, and its conduction-band bottom 0.25 eV above r²SCAN's, whose gap is 2.48 eV with the supercell's settings. These values leave out spin–orbit coupling, which narrows the ground state's gap by 0.44 eV. Unless it is said below, a deep level stays put while those edges move, so its depth changes by that edge's shift.", "The formation energies and levels are from single points in our DFT code with r²SCAN, at the same k-point, on the structures that VASP relaxed: the perfect cell's and the defect's at charges of +4, +3, +2, +1, 0, −1 and −2. The elements' energies are our DFT code's too, as the chemical potentials are. The structures, the spins, the orbitals that decide which states count and the relaxation that follows a capture are VASP's. So are r²SCAN's own gap and band edges above, and the energy by which the perfect crystal traps a carrier, which therefore compares only roughly with the energies here.", "The level (0/−2) takes more than one electron at once (negative U), and there the charge −1 lies 0.34 eV higher.", "At a charge of −2, it has 1 At at 1.98 Å and 1 O at 2.40 Å, and one O atom has moved 1.1 Å away from it. At a charge of 0, it has 1 O at 1.50 Å. At a charge of +1, with one unpaired electron and 93% of the atoms' spin on two O, it has 1 O at 1.34 Å. At a charge of +3, with one unpaired electron and 80% of the atoms' spin on two O, it has 1 O at 1.26 Å, and one O atom has moved 1.0 Å towards it.", "At a charge of +4 it or the atoms near it can rearrange, but the best such structure that was found misses being stable by 0.15 eV where it comes nearest: it has 2 O at 1.27 to 1.35 Å, and one O atom has moved 1.0 Å towards it.", "By these energies the crystal can't form from O₂ at 1000 K and 1 bar (−1.10 eV for O), so, of the growths that its competing phases allow, the one that needs the least of that gas is taken, whether or not it is the best. These energies put the crystal 58 meV per atom above its competing phases of other formulas, so it is taken as level with them, which narrows the chemical potentials' range or fixes them. From its element at 0 K, whatever else that would form, it costs 0.46 eV less.", "At a charge of −1 the defect can capture an electron from the conduction-band bottom, which frees 1.98 eV. The atoms then move, by 4.4 amu^½ Å in mass-weighted distance, and give 1.38 eV to phonons, so the emission peaks at 0.59 eV. Of that relaxation, 0.29 eV is the correction for the cell's size, mostly for the ions' polarisation beyond it. The motion and its forces are only those within the cell. By the forces that set off that motion, the phonons' mean energy is 53 meV, and so the Huang–Rhys factor is 26. That makes the band 0.64 eV wide at half its height in the cold, and 0.73 eV at 300 K. The two states' parabolas cross 0.06 eV up, which is the classical barrier to capture without light. Any error in HSE06's gap passes into these energies. This capture is at the level (−1/−2), 1.32 eV above the valence-band top and 1.98 eV below the conduction-band bottom. That isn't among the levels above, since the state at a charge of −1 misses being stable by 0.34 eV where it comes nearest. In that state, with one unpaired electron and 82% of the atoms' spin on two O, it has 1 At at 2.06 Å and 1 O at 2.10 Å, and one O atom has moved 0.9 Å away from it. Stiff modes rule the phonons' mean energy, so the Huang–Rhys factor is a lower bound. By these energies so much of what the capture frees goes to phonons that it would hardly give light, so its peak and width are only for information. The electron is taken from its band's edge, though by this method it first traps itself in this crystal, by 0.60 eV, which would lower the zero-phonon line by as much. In our tests in GaN, this method's emission peaks were 0.15 to 0.9 eV too low.", "At a charge of +3, but for the move of the valence-band top to HSE06's, holes are bound hardly more deeply than in the perfect crystal, if at all, and may lie on the host. So that charge isn't counted. The closed shell at a charge of +2 came out unstable beside a stable open one, from whose structure it wasn't started. So a lower form or spin of it may have been missed, and its energy and levels aren't settled. Whether a charge more positive than +2 is stable isn't known, since that turns on an energy that this method can't give.", "These numbers aren't settled, and are only for information. The charges that came out stable are +3, +1, 0 and −2.", "With the Fermi level less than 0.82 eV below the conduction-band bottom its energy is below zero, so it would form until it had pushed the Fermi level back. No growth is in equilibrium with so unstable a crystal. Its own atoms' chemical potentials are on average 0.06 eV higher than those that are used, and one element's may be many times that, which would shift the formation energies, but not the levels.", "Its structure at a charge of +2 isn't described here, and may differ by bonds that are broken or made. Each charge's spin was chosen at a k-point that splits degenerate levels, and in PBEsol unless another came close there, so a higher one may be the true one. Only its likeliest places were calculated, so a lower one may have been missed. Only the nearest neighbours are listed, so longer bonds may be left out. HSE06 often makes so wide a gap too narrow, by a few tenths of an eV or, in the widest, by over 2 eV, so levels may lie further from one edge or both than is given, and one just inside the true gap may be missed. The edges' error also passes into the formation energies of charged states, and of those with a shallow or localised carrier.", "At one or more charges, the potentials at the distant atoms, on which the correction for the supercell's size is aligned, disagree among themselves. So that correction is unusually uncertain there, and the values that it's likeliest to spoil aren't given."]}, "run_times": {"this_property": ["Our DFT code, r²SCAN single point, 9 runs: from 19 s (17 atoms, 40 k-points) to 2.4 min (69 atoms, 1 k-point, spin-polarised, charged cell) on 4 vCPUs (Intel Xeon), summing to 13 min.", "Our DFT code, HSE06 single point with band energies (17 atoms, 40 k-points, bands at 2 k-points): 2.3 min on 16 vCPUs (Intel Xeon).", "Our DFT code, r²SCAN single point with band energies (17 atoms, 80 k-points, bands at 4 k-points): 17 s on 16 vCPUs (Intel Xeon).", "Our DFT code, r²SCAN DFPT Γ-point phonons, permittivity and Born charges with their ground state (17 atoms, 72 k-points, 384-point k-mesh for the field's response in a reduced basis): 45 min on 16 vCPUs (Intel Xeon).", "pydefect, finite-size charge corrections, 28 runs: 1 to 4 s each on 4 vCPUs, summing to 62 s.", "Its runs, timed or not, include those on the perfect crystal, and any on an element, but not those behind its hull of competing phases."]}}